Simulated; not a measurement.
{"formula": "Ba3Ga10GeO20", "space_group": "C2/m", "property": "band gap under pressure", "method": {"name": "r²SCAN, from cells of slightly less and more volume with the shape and atoms relaxed, at 0 K", "program": "dft", "known_error": "In our tests of r²SCAN on nine mostly stiff crystals without moments, the gap's dE/d ln V was on average 1.0 eV from the measured one and its dE/dP 7 meV per GPa, though a soft crystal's error per GPa can be many times that."}, "notes": ["The remaining notes are on the crystal's structure and ground state.", "The gap in r²SCAN is typically 20 to 30% too narrow, by our tests."], "values": {"gap_slope_with_pressure_meV_per_GPa": 47.7, "gap_slope_with_log_volume_eV": -5.79, "least_direct_gap_slope_with_log_volume_eV": -5.83, "hydrostatic_bulk_modulus_GPa": 121}, "structure": {"cell": {"a": 15.949, "b": 11.693, "c": 5.088, "beta": 107.54}, "sites": [["Ba", "2a", 0, 0, 0], ["Ba", "4i", 0.281, 0, 0.2581], ["Ga", "4h", 0, 0.367, 0.5], ["Ga", "8j", 0.1371, 0.289, 0.1662], ["Ga", "8j", 0.1458, 0.1382, 0.6607], ["Ge", "2b", 0, 0.5, 0], ["O", "4i", 0.098, 0, 0.5259], ["O", "4i", 0.4375, 0, 0.625], ["O", "8j", 0.0696, 0.3851, 0.8954], ["O", "8j", 0.0843, 0.2567, 0.4394], ["O", "8j", 0.1408, 0.1473, 0.0165], ["O", "8j", 0.2388, 0.3653, 0.3264]], "relaxed_in": "r²SCAN", "starting_structure": "a guess, made by putting other elements into another crystal's structure, and relaxing or resizing it with learned potentials"}, "ground_state": {"method": "r²SCAN", "program": "dft", "energy_above_hull_meV_per_atom": 0, "band_gap_eV": 3.6, "magnetic_order": "none"}, "notes_on_the_results": {"notes": ["With 2% less and more volume (steps of 0.02 in ln V), and the shape and atoms relaxed, the pressure changes by +2.54 and −2.32 GPa, which is a bulk modulus of 121 GPa. Each 1% of volume changes a by 0.42%, b by 0.29% and c by 0.31%, and the angles too.", "The r²SCAN gap changes by +115 meV when squeezed and by −116 meV when stretched, so dE/d ln V is −5.79 eV and dE/dP is 47.7 meV per GPa.", "The least direct gap changes by +116 meV when squeezed and by −117 meV when stretched, so its dE/d ln V is −5.83 eV and its dE/dP is 48.0 meV per GPa."]}, "run_times": {"this_property": ["r²SCAN relaxation in a fixed cell, 7 runs (34 atoms, 96 k-points): from 17 s (3 steps) to 58 s (5 steps) on 16 vCPUs, summing to 4.4 min.", "r²SCAN single point with band energies, 3 runs (34 atoms, 24 k-points): from 18 s (bands at 50 k-points) to 37 s (bands at 37 k-points) on 16 vCPUs (Intel Xeon), summing to 75 s.", "Together these used 90 vCPU-minutes."]}}